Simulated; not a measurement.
{"formula": "Ti4WIr3", "space_group": "I4/mmm", "property": "orbital make-up of the electronic states", "method": {"name": "r²SCAN, with Löwdin's projections of the states", "program": "our DFT code", "known_error": "In our tests on 61 crystals, our DFT code and VASP agreed within 0.05 eV on a centre and 1 point on a share nine times in ten, but another choice of orbitals often changes a share by 10 to 60% of itself, and typically moves a centre by 0.1 eV, or by 0.3 for an early metal's d and 0.7 for a metal's p."}, "notes": ["Our DFT code projects the states on free atoms' orbitals, made orthogonal by Löwdin's method, and our own script averages over energy, so counts and shares are approximate.", "A shell's centre is the mean energy of the middle 80% of its filled states, over all its element's atoms, and its marks are the means around their 10% and 90% points. Its count includes its share of the bonds, so a formally empty shell has one too.", "Energies are from the Fermi level, and states are counted down to −12 eV, or −17 for Ti 3d and W 5d. A shell may have gaps between its marks, so its centre is a mean and needn't be a level. Weight in a distant band can pull a mark far out, and the centre too.", "Densities of states are of both spins, and are converged to about 5%, except beside narrow peaks and in dips. Those at the Fermi level are averaged over about 0.1 eV, so beside a steep edge they take in its tail.", "The rest of the states lies in shells that aren't named, such as most elements' outer s, or in no orbital, as between the atoms. Most metals' empty p shells aren't projected on, so their neighbours' counts and shares take in part of that weight.", "These states are calculated without spin–orbit coupling, which would split Ir 5d and W 5d."], "structure": {"cell": {"a": 4.414, "c": 12.306}, "sites": [["Ti", "8g", 0, 0.5, 0.1243], ["W", "2a", 0, 0, 0], ["Ir", "2b", 0, 0, 0.5], ["Ir", "4e", 0, 0, 0.2524]], "relaxed_in": "r²SCAN", "starting_structure": "a calculated one from the Alexandria database"}, "values": {"filled_shells": {"Ti 3d": {"electrons_per_atom": 2.8, "centre_eV": -2.94, "lower_mark_eV": -5.4, "upper_mark_eV": -1.0}, "W 5d": {"electrons_per_atom": 5.3, "centre_eV": -2.28, "lower_mark_eV": -4.9, "upper_mark_eV": -1.0}, "Ir 5d": {"electrons_per_atom": 7.9, "centre_eV": -4.0, "lower_mark_eV": -5.5, "upper_mark_eV": -2.1}}, "states_at_the_fermi_level_per_eV_per_atom": 0.49, "mean_states_per_eV_per_atom_in_ranges_from_the_fermi_level": {"−1.5 to 0 eV": 0.53, "−0.3 to 0 eV": 0.36, "0 to 0.3 eV": 0.68, "0 to 1.5 eV": 1.43}, "shares_at_the_fermi_level_percent": {"Ti 3d": 46, "Ir 5d": 38, "W 5d": 4, "the rest": 13}, "states_at_the_fermi_level_per_eV_per_atom_of_its_element": {"Ti 3d": 0.45, "W 5d": 0.14, "Ir 5d": 0.5}}, "ground_state": {"method": "r²SCAN", "program": "our DFT code", "energy_above_hull_meV_per_atom": 0, "magnetic_order": "none"}, "notes_on_the_results": {"notes": ["Within 1.5 eV of the Fermi level the density of states, per eV and atom and averaged over about 0.1 eV, is highest (1.96) at +0.70 eV. Within 1.5 eV of the Fermi level it is lowest (0.16) at −0.45 eV."]}, "run_times": {"this_property": ["Our DFT code, r²SCAN single point with density of states (8 atoms, 9×9×9 k-mesh, 16×16×16 k-mesh for the density of states): 27 s on 16 vCPUs (AMD EPYC)."]}}